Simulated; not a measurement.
{"material": "Au(001) on B-ended VB₂(0001) (aluminium diboride structure)", "family": "metal films on borides", "design": {"metal": "Au(001)", "substrate": "VB2(0001):B"}, "interface": "Au(001) on B-ended VB₂(0001) (aluminium diboride structure)", "metal_structure": "fcc", "model": "A clean film on a clean face, at 0 K. It is strained to a common cell with at least six of its atoms to a layer, and never to a smaller one or a multiple of that, even where the two lattices match, so it usually meets the face at many different sites. The work of adhesion is the work to part them, or twice the metal's surface energy if that is less. The contact angle follows from it by the Young–Dupré equation.", "method": "r²SCAN+rVV10 with PAW at 450 eV, in the DFT code. The learned potential PET-MAD searched for the face's reconstruction and the film's placing, and DFT relaxed the lowest that it found, with the ceramic's lower half held and the film's outer layers rigid. There is no dipole correction. Each material's crystal and surface energy, and an insulator's band edges, were calculated once beforehand, and aren't among this design's timed runs.", "check_against_measurements": {"summary": "The work of adhesion was compared with published wetting, mostly read at second hand (Samsonov 1973, Passerone 2006 and 2007, and others). Nearly all is of liquid drops, whose works were divided by 0.78, the median ratio of the liquids' measured tensions to the calculated surface energies. On 18 pairs, changes were 1.21 J/m² off, against 1.36 for predicting none. All 18 were calculated to wet fully, though 13 were measured at over 90°, perhaps on oxidised faces. Each value is then twice the metal's surface energy, whatever the substrate. With one disputed pair, Cu on TiB₂, the method is no better than predicting no change. The height is unchecked. Those pairs are all on TiB₂, ZrB₂ and HfB₂, so the other borides are unchecked, as are films of Sb, Bi and compounds.", "properties": {"work of adhesion": {"bar": "missed, with an error in a change of 1.21 J/m² where at most 0.45 was allowed, and 55% of signs right where 80% were needed", "least_change_taken_as_resolved": "1.3 J/m²"}}}, "work_of_adhesion_J_per_m2": 2.49, "work_to_part_J_per_m2": 2.49, "work_to_part_before_sides_relax_J_per_m2": 2.59, "work_to_part_by_PET_MAD_J_per_m2": 1.83, "given_back_as_sides_relax_J_per_m2": {"film": 0.08, "ceramic": 0.02}, "contact_angle_degrees": 38, "metal_surface_energy_J_per_m2": 1.39, "ceramic_surface_energy_mean_of_both_faces_J_per_m2": 3.79, "first_layer_above_highest_ceramic_atom_angstrom": 2.12, "first_layer_to_nearest_ceramic_atom": {"Au–B": {"least_angstrom": 2.22, "mean_angstrom": 2.27, "film_atoms": 11, "film_atoms_near_the_least": 11, "near_means_within_angstrom": 0.35}, "Au–V": {"least_angstrom": 3.72, "mean_angstrom": 3.86, "film_atoms": 11, "film_atoms_near_the_least": 11, "near_means_within_angstrom": 0.35}}, "in_the_top_angstrom_of_a_cell_of_the_bare_face": "2 B", "area_angstrom2": 92.5, "film_principal_strains": [0.029, -0.0278], "angle_as_laid_between_film_shortest_in_plane_bond_and_face_shortest_repeat_degrees": 13.9, "k_mesh": [3, 3, 1], "structure_relaxed_by_PET_MAD": {"cell_angstrom": [[-4.475, 7.751, 0.0], [-7.459, -7.751, 0.0], [0.0, 0.0, 26.799]], "elements": ["B", "B", "B", "B", "B", "B", "B", "B", "B", "B", "B", "B", "B", "B", "B", "B", "B", "B", "B", "B", "B", "B", "B", "B", "V", "V", "V", "V", "V", "V", "V", "V", "V", "V", "V", "V", "B", "B", "B", "B", "B", "B", "B", "B", "B", "B", "B", "B", "B", "B", "B", "B", "B", "B", "B", "B", "B", "B", "B", "B", "V", "V", "V", "V", "V", "V", "V", "V", "V", "V", "V", "V", "B", "B", "B", "B", "B", "B", "B", "B", "B", "B", "B", "B", "B", "B", "B", "B", "B", "B", "B", "B", "B", "B", "B", "B", "V", "V", "V", "V", "V", "V", "V", "V", "V", "V", "V", "V", "Au", "Au", "Au", "Au", "Au", "Au", "Au", "Au", "Au", "Au", "Au", "Au", "Au", "Au", "Au", "Au", "Au", "Au", "Au", "Au", "Au", "Au", "Au", "Au", "Au", "Au", "Au", "Au", "Au", "Au", "Au", "Au", "Au", "Au", "Au", "Au", "Au", "Au", "Au", "Au", "Au", "Au", "Au", "Au"], "positions_angstrom": [[-8.939, -1.721, 12.896], [-7.463, 0.845, 12.888], [-5.987, 3.448, 12.9], [-7.465, -4.323, 12.887], [-5.952, -1.736, 12.822], [-4.466, 0.865, 12.901], [-3.017, 3.466, 12.898], [-10.439, 0.856, 12.821], [-4.477, -4.328, 12.886], [-2.983, -1.719, 12.848], [-1.476, 0.877, 12.89], [-4.472, 6.048, 12.918], [-7.427, -0.883, 12.9], [-5.977, 1.719, 12.902], [-4.492, 4.319, 12.82], [-5.971, -3.465, 12.917], [-4.456, -0.864, 12.895], [-2.98, 1.738, 12.888], [-8.964, -3.449, 12.9], [-8.966, 1.706, 12.89], [-7.461, 4.303, 12.846], [-1.491, -0.841, 12.879], [-7.462, -6.025, 12.82], [-10.437, -0.845, 12.885], [-8.948, -0.006, 11.359], [-7.463, 2.568, 11.37], [-5.963, 5.181, 11.393], [-7.467, -2.59, 11.374], [-5.969, 0.002, 11.381], [-4.473, 2.585, 11.38], [-2.977, 5.173, 11.374], [-5.972, -5.18, 11.354], [-4.482, -2.596, 11.394], [-2.981, 0.017, 11.37], [-1.497, 2.593, 11.358], [0.003, 0.013, 11.353], [-8.948, -1.723, 9.864], [-7.456, 0.858, 9.863], [-5.969, 3.446, 9.872], [-7.46, -4.304, 9.862], [-5.965, -1.724, 9.862], [-4.477, 0.862, 9.867], [-2.989, 3.45, 9.867], [-10.44, 0.86, 9.857], [-4.475, -4.308, 9.864], [-2.983, -1.721, 9.866], [-1.495, 0.865, 9.862], [-4.476, 6.031, 9.866], [-7.454, -0.865, 9.868], [-5.966, 1.723, 9.867], [-4.478, 4.309, 9.863], [-5.967, -3.446, 9.866], [-4.473, -0.861, 9.872], [-2.987, 1.727, 9.863], [-8.952, -3.444, 9.864], [-8.948, 1.72, 9.862], [-7.459, 4.306, 9.866], [-1.493, -0.858, 9.863], [-7.461, -6.027, 9.857], [-10.441, -0.862, 9.862], [-8.95, 0.0, 8.37], [-7.459, 2.584, 8.37], [-5.967, 5.167, 8.37], [-7.459, -2.584, 8.37], [-5.967, -0.0, 8.37], [-4.475, 2.584, 8.37], [-2.983, 5.167, 8.37], [-5.967, -5.167, 8.37], [-4.475, -2.584, 8.37], [-2.983, -0.0, 8.37], [-1.492, 2.584, 8.37], [0.0, 0.0, 8.37], [-8.952, -1.722, 6.822], [-7.46, 0.862, 6.822], [-5.968, 3.446, 6.822], [-7.46, -4.306, 6.822], [-5.968, -1.722, 6.822], [-4.477, 0.862, 6.822], [-2.985, 3.446, 6.822], [-10.444, 0.862, 6.822], [-4.477, -4.306, 6.822], [-2.985, -1.722, 6.822], [-1.493, 0.862, 6.822], [-4.477, 6.029, 6.822], [-7.46, -0.861, 6.821], [-5.968, 1.723, 6.821], [-4.476, 4.307, 6.821], [-5.968, -3.444, 6.821], [-4.476, -0.861, 6.821], [-2.985, 1.723, 6.821], [-8.952, -3.444, 6.821], [-8.952, 1.723, 6.821], [-7.46, 4.307, 6.821], [-1.493, -0.861, 6.821], [-7.46, -6.028, 6.821], [-10.443, -0.861, 6.821], [-8.952, 0.001, 5.5], [-7.461, 2.584, 5.5], [-5.969, 5.168, 5.5], [-7.461, -2.583, 5.5], [-5.969, 0.001, 5.5], [-4.477, 2.584, 5.5], [-2.985, 5.168, 5.5], [-5.969, -5.167, 5.5], [-4.477, -2.583, 5.5], [-2.985, 0.001, 5.5], [-1.494, 2.584, 5.5], [-0.002, 0.001, 5.5], [-14.458, -3.909, 15.004], [-9.842, 3.332, 14.99], [-9.796, 0.369, 14.945], [-12.552, -0.738, 14.986], [-15.389, -1.248, 15.002], [-18.205, -1.71, 15.015], [-12.607, 2.221, 14.938], [-15.665, 1.535, 15.014], [-14.173, -6.688, 15.016], [-13.433, 5.18, 15.015], [-11.642, -3.441, 15.014], [-12.939, -5.058, 17.142], [-15.855, -5.725, 17.106], [-7.88, -0.768, 17.109], [-10.678, -1.518, 17.093], [-13.511, -2.254, 17.192], [-16.349, -2.891, 17.191], [-11.195, 1.308, 17.217], [-13.99, 0.579, 17.107], [-16.907, -0.086, 17.142], [-11.72, 4.124, 17.091], [-14.512, 3.374, 17.107], [-14.654, -3.978, 19.249], [-10.043, 3.069, 19.249], [-9.501, 0.25, 19.249], [-12.349, -0.454, 19.249], [-15.197, -1.159, 19.249], [-18.044, -1.864, 19.249], [-12.891, 2.364, 19.249], [-15.739, 1.66, 19.249], [-14.112, -6.796, 19.249], [-13.434, 5.183, 19.249], [-11.806, -3.273, 19.249], [-12.959, -5.035, 21.299], [-15.807, -5.739, 21.299], [-7.806, -0.807, 21.299], [-10.654, -1.511, 21.299], [-13.501, -2.216, 21.299], [-16.349, -2.921, 21.299], [-11.196, 1.307, 21.299], [-14.044, 0.602, 21.299], [-16.892, -0.102, 21.299], [-11.738, 4.126, 21.299], [-14.586, 3.421, 21.299]]}, "structure_relaxed_by_DFT": {"cell_angstrom": [[-4.475, 7.751, 0.0], [-7.459, -7.751, 0.0], [0.0, 0.0, 26.799]], "elements": ["B", "B", "B", "B", "B", "B", "B", "B", "B", "B", "B", "B", "B", "B", "B", "B", "B", "B", "B", "B", "B", "B", "B", "B", "V", "V", "V", "V", "V", "V", "V", "V", "V", "V", "V", "V", "B", "B", "B", "B", "B", "B", "B", "B", "B", "B", "B", "B", "B", "B", "B", "B", "B", "B", "B", "B", "B", "B", "B", "B", "V", "V", "V", "V", "V", "V", "V", "V", "V", "V", "V", "V", "B", "B", "B", "B", "B", "B", "B", "B", "B", "B", "B", "B", "B", "B", "B", "B", "B", "B", "B", "B", "B", "B", "B", "B", "V", "V", "V", "V", "V", "V", "V", "V", "V", "V", "V", "V", "Au", "Au", "Au", "Au", "Au", "Au", "Au", "Au", "Au", "Au", "Au", "Au", "Au", "Au", "Au", "Au", "Au", "Au", "Au", "Au", "Au", "Au", "Au", "Au", "Au", "Au", "Au", "Au", "Au", "Au", "Au", "Au", "Au", "Au", "Au", "Au", "Au", "Au", "Au", "Au", "Au", "Au", "Au", "Au"], "positions_angstrom": [[-8.944, -1.723, 12.889], [-7.461, 0.849, 12.881], [-5.981, 3.446, 12.886], [-7.467, -4.317, 12.869], [-5.961, -1.731, 12.847], [-4.466, 0.868, 12.893], [-2.999, 3.461, 12.85], [-10.439, 0.86, 12.832], [-4.483, -4.324, 12.867], [-2.98, -1.718, 12.849], [-1.484, 0.874, 12.853], [-4.469, 6.047, 12.894], [-7.443, -0.876, 12.853], [-5.976, 1.717, 12.893], [-4.482, 4.315, 12.847], [-5.973, -3.463, 12.893], [-4.462, -0.862, 12.886], [-2.981, 1.735, 12.881], [-8.958, -3.444, 12.889], [-8.958, 1.71, 12.854], [-7.462, 4.302, 12.849], [-1.484, -0.843, 12.867], [-7.462, -6.026, 12.832], [-10.434, -0.85, 12.867], [-8.941, -0.006, 11.358], [-7.466, 2.574, 11.363], [-5.963, 5.177, 11.382], [-7.46, -2.591, 11.361], [-5.964, -0.0, 11.372], [-4.478, 2.585, 11.372], [-2.982, 5.175, 11.36], [-5.973, -5.179, 11.349], [-4.48, -2.592, 11.382], [-2.976, 0.011, 11.363], [-1.501, 2.59, 11.358], [0.006, 0.012, 11.349], [-8.948, -1.724, 9.864], [-7.455, 0.858, 9.865], [-5.97, 3.445, 9.871], [-7.461, -4.306, 9.861], [-5.964, -1.725, 9.867], [-4.476, 0.862, 9.867], [-2.988, 3.449, 9.865], [-10.44, 0.86, 9.859], [-4.476, -4.309, 9.865], [-2.983, -1.722, 9.868], [-1.494, 0.864, 9.86], [-4.475, 6.031, 9.865], [-7.454, -0.865, 9.866], [-5.966, 1.722, 9.867], [-4.478, 4.309, 9.867], [-5.967, -3.447, 9.865], [-4.473, -0.861, 9.871], [-2.987, 1.726, 9.864], [-8.953, -3.444, 9.864], [-8.948, 1.719, 9.86], [-7.46, 4.306, 9.868], [-1.492, -0.858, 9.865], [-7.461, -6.027, 9.859], [-10.44, -0.862, 9.861], [-8.95, 0.0, 8.37], [-7.459, 2.584, 8.37], [-5.967, 5.167, 8.37], [-7.459, -2.584, 8.37], [-5.967, 0.0, 8.37], [-4.475, 2.584, 8.37], [-2.983, 5.167, 8.37], [-5.967, -5.167, 8.37], [-4.475, -2.584, 8.37], [-2.983, 0.0, 8.37], [-1.492, 2.584, 8.37], [0.0, 0.0, 8.37], [-8.952, -1.722, 6.822], [-7.46, 0.862, 6.822], [-5.968, 3.446, 6.822], [-7.46, -4.306, 6.822], [-5.968, -1.722, 6.822], [-4.477, 0.862, 6.822], [-2.985, 3.446, 6.822], [-10.444, 0.862, 6.822], [-4.477, -4.306, 6.822], [-2.985, -1.722, 6.822], [-1.493, 0.862, 6.822], [-4.477, 6.029, 6.822], [-7.46, -0.861, 6.821], [-5.968, 1.723, 6.821], [-4.476, 4.307, 6.821], [-5.968, -3.444, 6.821], [-4.476, -0.861, 6.821], [-2.985, 1.723, 6.821], [-8.952, -3.444, 6.821], [-8.952, 1.723, 6.821], [-7.46, 4.307, 6.821], [-1.493, -0.861, 6.821], [-7.46, -6.028, 6.821], [-10.443, -0.861, 6.821], [-8.952, 0.001, 5.5], [-7.461, 2.584, 5.5], [-5.969, 5.168, 5.5], [-7.461, -2.583, 5.5], [-5.969, 0.001, 5.5], [-4.477, 2.584, 5.5], [-2.985, 5.168, 5.5], [-5.969, -5.167, 5.5], [-4.477, -2.583, 5.5], [-2.985, 0.001, 5.5], [-1.494, 2.584, 5.5], [-0.002, 0.001, 5.5], [-14.476, -3.908, 15.02], [-9.834, 3.307, 14.989], [-9.806, 0.358, 14.96], [-12.552, -0.706, 14.988], [-15.367, -1.248, 15.019], [-18.16, -1.733, 15.054], [-12.577, 2.239, 14.958], [-15.642, 1.552, 15.02], [-14.197, -6.706, 15.02], [-13.429, 5.173, 15.02], [-11.682, -3.42, 15.052], [-12.939, -5.066, 17.112], [-15.852, -5.734, 17.08], [-7.884, -0.773, 17.079], [-10.671, -1.525, 17.067], [-13.504, -2.248, 17.156], [-16.342, -2.901, 17.156], [-11.194, 1.299, 17.181], [-13.994, 0.582, 17.082], [-16.907, -0.082, 17.11], [-11.716, 4.123, 17.068], [-14.504, 3.372, 17.079], [-14.653, -3.984, 19.173], [-10.042, 3.062, 19.173], [-9.5, 0.244, 19.173], [-12.347, -0.461, 19.173], [-15.195, -1.166, 19.173], [-18.043, -1.87, 19.173], [-12.89, 2.358, 19.173], [-15.738, 1.653, 19.173], [-14.11, -6.803, 19.173], [-13.432, 5.176, 19.173], [-11.805, -3.28, 19.173], [-12.958, -5.041, 21.223], [-15.805, -5.746, 21.223], [-7.804, -0.813, 21.223], [-10.652, -1.518, 21.223], [-13.5, -2.223, 21.223], [-16.348, -2.927, 21.223], [-11.195, 1.301, 21.223], [-14.042, 0.596, 21.223], [-16.89, -0.109, 21.223], [-11.737, 4.119, 21.223], [-14.585, 3.415, 21.223]]}, "run_times": ["search of a film's placings with PET-MAD (152 atoms): 104 s on 16 vCPUs (AMD EPYC).", "r²SCAN+rVV10 relaxation of a slab, 5 runs (44 to 152 atoms): 43 to 533 s each on 16 vCPUs (AMD EPYC, Intel Xeon)."]}